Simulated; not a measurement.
{"formula": "ScAl3", "space_group": "Pm-3m", "property": "a first look at the mean thermal expansion and, from orthorhombic up, each axis's", "method": {"name": "quasi-harmonic phonons in a learned potential, starting from the crystal as relaxed in r²SCAN", "program": "the learned potential PET-OMAD", "settings": {"potential": "PET-OMAD"}, "run_in": "PET-OMAD", "by_quantity": ["bulk modulus: PET-OMAD, Reuss's bound at 300 K, on a structure that the potential relaxed and DFT didn't", "Grüneisen parameter, linear thermal expansion: PET-OMAD, quasi-harmonic to first order, on a structure that the potential relaxed and DFT didn't, at 300 K", "heat capacity: PET-OMAD, quasi-harmonic to first order, at constant pressure, on a structure that the potential relaxed and DFT didn't, at 300 K", "mean linear thermal expansion: PET-OMAD, quasi-harmonic to first order, on a structure that the potential relaxed and DFT didn't"], "in_general": "The potential, not DFT, relaxes the crystal, whose phonons are calculated with it pulled and pushed. Grüneisen's relation gives the expansion, at the volume of 0 K. A potential's phonons can change erratically with strain. Which axis expands most is often wrong. The potential gives the forces and stresses. Our own scripts relax the crystal and take its compliance and force constants by finite differences, phonopy interpolates those, and the scripts sum over the modes.", "caveats": ["This first-order formula was chosen here over the full quasi-harmonic one because it matched measured expansions better, and this crystal may have been among those compared."]}, "values": {"mean_linear_thermal_expansion_at_300_K_by_a_learned_potential_in_10⁻⁶/K": 15.4, "mean_linear_thermal_expansion_from_300_to_1000_K_by_a_learned_potential_in_10⁻⁶/K": 16.7, "mean_Grüneisen_parameter_at_300_K_by_a_learned_potential": 1.65, "thermal_pressure_coefficient_at_300_K_by_a_learned_potential_in_MPa/K": 3.61, "Reuss_bulk_modulus_at_300_K_by_a_learned_potential_in_GPa": "74.9 (and 81.0 at 0 K without vibrations)", "heat_capacity_at_constant_pressure_at_300_K_by_a_learned_potential_in_J/(K·mol_of_atoms)": 22.9, "thermal_expansion_along_a_at_300_K_by_a_learned_potential_in_10⁻⁶/K": 15.4, "thermal_expansion_along_b_at_300_K_by_a_learned_potential_in_10⁻⁶/K": 15.4, "thermal_expansion_along_c_at_300_K_by_a_learned_potential_in_10⁻⁶/K": 15.4}, "structure": {"cell": {"a": 4.086}, "sites": [["Sc", "1a", 0, 0, 0], ["Al", "3c", 0, 0.5, 0.5]], "relaxed_in": "r²SCAN", "starting_structure": "a calculated one from the Materials Project"}, "notes_on_the_results": {"notes": ["Thermal expansion, quasi-harmonic to first order, in the learned potential PET-OMAD, which learned PBEsol. The potential itself relaxed the crystal, to 16.86 Å³ per atom, and every value here is for that structure, which DFT didn't relax. The phonons are on a dense mesh, with the crystal pulled and pushed a little. It leaves out electrons, spins, defects, melting and other changes of phase, and any anharmonicity beyond the modes' shift with strain.", "At 300 K the mean linear coefficient is 15.4 × 10⁻⁶/K. The mean coefficient is 7.5 at 100 K, 13.6 at 200 K, 16.2 at 400 K, 16.5 at 500 K, 16.9 at 700 K and 17.0 at 1000 K, and averages 16.7 from 300 to 1000 K. The modes and the stiffness are kept as at 0 K, so a real crystal's coefficient usually rises further when hot.", "At 300 K the coefficient is the mean Grüneisen parameter, 1.65, times the heat capacity, 2.18 J/(K cm³), over three times the bulk modulus, 77.9 GPa by Reuss's bound, all at the volume that zero-point motion gives at 0 K. The first two multiply to the thermal pressure coefficient, by which the pressure rises at fixed volume: 3.61 MPa/K.", "The lowest third of the modes, at 165 cm⁻¹ on average and with 65% of their kinetic energy on Al, have a Grüneisen parameter of 1.65, and add 5.4 × 10⁻⁶/K to the mean coefficient. For the middle third (238 cm⁻¹, 84% on Al) those are 1.61 and 5.0, and for the highest (299 cm⁻¹, 76% on Al) 1.69 and 5.0.", "Zero-point motion changes the static crystal's volume by +0.86%, and warming to 300 K by a further +0.85%. That takes the bulk modulus from the static crystal's 81.0 GPa to 74.9. The heat capacity at 300 K is 22.4 J/(K·mol of atoms) at constant volume, and 22.9 at constant pressure."]}, "run_times": {"this_calculation": ["The learned potential PET-OMAD, relaxation (4 atoms): 12 s on 4 vCPUs (AMD EPYC).", "The learned potential PET-OMAD, relaxation, and quasi-harmonic phonons in supercells (4-atom unit cell): 58 s on 4 vCPUs (AMD EPYC).", "Together these used 4.7 vCPU-minutes."]}}